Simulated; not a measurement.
{"material": "amorphous Ga₄₀Sn₄₀In₂₀ oxide", "nominal_atomic_percent": {"Ga": 14.81, "In": 7.41, "O": 62.96, "Sn": 14.81}, "how_its_cells_were_made": "The learned potential PET-MAD-S 1.6 cooled 6 melts of about 99 atoms (starting temperature 3200 to 4300 K) at 71 to 94 K/ps, with its pressure corrected to DFT's, to 45% of their starting temperature, and then to 300 K in a few ps. VASP, in r²SCAN+rVV10 without spin, then relaxed each glass's atoms and volume at 0 K. Springs kept the hot anions from pairing. So fast a quench leaves more disorder than a real glass has, and the composition may really crystallise or unmix.", "cell": "Number 1 of 6. One cell's values scatter about the glass's.", "atoms_in_the_cell": {"Ga": 15, "In": 7, "O": 63, "Sn": 15}, "structure": {"method": "A learned potential's quench, last relaxed in r²SCAN+rVV10 by our DFT code.", "cubic_cell_side_angstrom": 10.75, "positions_angstrom": {"Ga": [[1.57, 7.74, 3.81], [4.68, 7.11, 0.47], [1.87, 4.87, 5.19], [1.81, 1.01, 7.52], [2.78, 9.19, 1.51], [9.08, 5.66, 7.95], [6.21, 5.51, 7.62], [10.42, 2.29, 5.84], [4.07, 3.05, 3.69], [4.87, 1.3, 1.17], [7.37, 2.49, 7.16], [5.02, 0.04, 6.55], [1.57, 6.99, 0.06], [7.34, 6.42, 10.67], [4.66, 9.02, 3.62]], "In": [[10.18, 9.45, 10.17], [9.59, 5.58, 4.68], [7.62, 8.56, 4.65], [6.92, 9.15, 1.35], [3.7, 9.35, 8.99], [9.81, 0.36, 2.71], [6.9, 1.89, 4.26]], "O": [[3.75, 5.38, 0.17], [3.9, 2.34, 10.74], [0.07, 4.04, 5.26], [2.64, 3.04, 2.33], [8.21, 9.93, 9.34], [0.82, 2.63, 7.56], [6.01, 6.07, 1.34], [8.32, 1.86, 8.63], [8.2, 7.47, 1.36], [3.17, 8.1, 10.51], [10.19, 4.46, 8.8], [9.72, 4.31, 2.63], [5.47, 9.94, 8.17], [9.11, 2.31, 0.28], [0.3, 0.51, 6.51], [0.03, 0.65, 9.63], [1.23, 2.96, 10.14], [8.57, 5.08, 0.44], [6.12, 8.0, 10.22], [1.4, 4.96, 3.41], [3.05, 8.03, 7.48], [8.17, 1.69, 2.67], [6.53, 0.95, 6.15], [5.33, 7.3, 4.28], [0.49, 1.56, 1.63], [0.11, 1.64, 4.14], [2.5, 0.26, 9.04], [8.21, 6.95, 8.98], [3.43, 3.8, 8.49], [10.54, 7.05, 3.34], [0.87, 8.39, 5.53], [9.35, 9.8, 4.35], [7.8, 6.5, 4.27], [1.48, 6.37, 9.1], [4.59, 9.33, 5.51], [7.75, 4.65, 7.14], [8.8, 10.3, 1.02], [10.0, 6.52, 6.62], [6.05, 5.36, 9.47], [6.5, 2.8, 0.35], [5.42, 3.15, 5.1], [4.7, 5.31, 6.56], [0.94, 5.3, 0.81], [5.08, 1.66, 2.96], [1.78, 5.37, 6.93], [0.08, 8.84, 8.08], [7.05, 4.02, 3.2], [6.12, 0.12, 0.39], [5.77, 2.99, 8.03], [6.04, 7.34, 7.2], [4.76, 8.55, 1.76], [1.15, 9.81, 0.73], [2.74, 9.21, 3.41], [3.56, 1.22, 6.76], [10.57, 7.56, 0.15], [2.69, 6.65, 4.91], [3.39, 0.15, 1.05], [8.18, 9.0, 6.63], [8.58, 2.41, 5.77], [6.47, 9.71, 3.39], [2.31, 7.18, 1.93], [4.31, 4.86, 3.15], [2.85, 3.31, 5.19]], "Sn": [[1.76, 1.02, 0.13], [1.13, 7.28, 7.27], [10.12, 9.54, 6.24], [4.97, 3.75, 9.94], [4.23, 3.24, 6.69], [7.09, 8.62, 8.37], [9.92, 6.25, 1.54], [10.14, 2.51, 9.32], [0.65, 3.1, 2.93], [4.28, 7.28, 6.06], [1.54, 4.4, 8.71], [6.12, 5.73, 3.3], [2.72, 5.08, 1.88], [7.78, 0.91, 10.41], [8.07, 3.46, 1.58]]}}, "density": {"method": "The volume that VASP's r²SCAN+rVV10 gave after the learned potential's quench.", "known_error": "It was 4% from the measured density (root mean square) in 45 oxide glasses and dense films.", "g_per_cm3": 6.2}, "thermal_conductivity": {"method": "Calculated by the harmonic theory of Allen and Feldman, in r²SCAN+rVV10 without spin, by our plane-wave PAW DFT code. That relaxed the cell's atoms again at its volume, to 0.003 eV/Å, and found its force constants by perturbation theory, at 500 eV and Γ. They were interpolated to 4×4×4 wavevectors, with the long-ranged forces of the Born charges. A mode's diffusivity sums its couplings to the others by the heat flux, and we gave that sum's delta function a Gaussian's standard deviation of 1.1 meV, which is four spacings of the lower half of the modes. The modes have Bose–Einstein statistics, and the structure is frozen at every temperature. Anharmonicity, the long free paths of sound waves, any electrons' heat and a film's interfaces are left out.", "known_error": "It usually reads low, and it failed its check on films. For about 55 bulk oxide glasses at room temperature, it gave a median 0.8 of the measured value, and 0.65 to 1.1 for eight in ten. About a quarter of those were measured as diffusivities, which we multiplied by our own heat capacities. For 19 oxide and nitride films the median was 0.8 too, but that range was 0.5 to 1.6, and it predicted the changes between one laboratory's films no better than assuming none. In–Zn and In–Ga–Zn oxides read 0.45 to 0.75, and no oxide of Hf or Zr could be checked. Other temperatures are nearly unchecked, and the cold values can be much lower still, as Si₃N₄'s was at 100 K.", "at_300_k_w_per_m_k": 0.845, "along_x_y_and_z_at_300_k_w_per_m_k": [0.915, 0.774, 0.848], "by_temperature_w_per_m_k": {"100 K": 0.455, "150 K": 0.611, "200 K": 0.718, "250 K": 0.793, "300 K": 0.845, "400 K": 0.91, "500 K": 0.946, "600 K": 0.967}}, "dielectric_response": {"method": "Perturbation theory in r²SCAN+rVV10 by our DFT code, on a shifted 2×2×2 mesh, with the ions' part from the harmonic modes at Γ. One soft mode can dominate that part in a cell.", "known_error": "These weren't themselves checked against measurements. In 356 oxide cells both constants were a median 2% above those of a method in VASP, whose static constant erred by about 25% against measured oxides. That one was 1.6 to 1.8 times too high for five of nine films with much La or Zr, and only 0.4 to 0.6 of the four highest measured constants, those of Nb₂O₅, SrTa₂O₆, LaLuO₃ and a bismuth borate.", "electronic_dielectric_constant": 4.1, "static_dielectric_constant": 13.4, "mean_born_charges_e": {"Ga": 3.04, "In": 3.33, "O": -2.07, "Sn": 4.08}}, "run_times": ["r²SCAN+rVV10 relaxation, perturbation theory with a field and Allen–Feldman sums in our DFT code (100 atoms): 691 s on 16 vCPUs (AMD EPYC)."]}